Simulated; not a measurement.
{"formula": "La3TaO7", "space_group": "Cmmm", "property": "electric field gradients and quadrupole couplings", "method": {"name": "r²SCAN", "program": "dft", "known_error": "In our tests on 74 crystals, 83 quadrupole couplings of various elements lay typically 10% from the measured ones, and within 25% four times in five, though small ones can be far off."}, "notes": ["The gradients are for atoms at rest. Vzz is the tensor's principal value of largest size. A coupling is the size of eQVzz/h, for the isotope's tabulated quadrupole moment Q (Stone, IAEA, INDC(NDS)-0833, 2021). A site's number counts its element's sites in the structure's order.", "Spin–orbit coupling is left out, which can move the gradients at and beside Ta. In our tests it moved some heavy elements' by next to nothing, and Bi's in Bi₂Se₃ by over half.", "The remaining notes are on the crystal's structure and ground state.", "In a wide-gap oxide of Ti, V, Nb, Ta, Mo or W, the gap in r²SCAN is typically 0 to 15% below the measured edge of absorption, by our tests.", "With spin–orbit coupling a gap in r²SCAN is usually too narrow, so it needn't be nearer the real one than the gap without."], "structure": {"cell": {"a": 7.689, "b": 11.12, "c": 3.957}, "sites": [["La", "2a", 0, 0, 0], ["La", "4f", 0.25, 0.25, 0.5], ["Ta", "2b", 0.5, 0, 0], ["O", "2c", 0.5, 0, 0.5], ["O", "4j", 0, 0.1301, 0.5], ["O", "8p", 0.1905, 0.377, 0]], "relaxed_in": "r²SCAN", "starting_structure": "a calculated one from the Alexandria database"}, "values": {"sites": {"La1": {"Vzz_1e21_V_per_m2": -18.5, "asymmetry": 0.7, "Vzz_axis": "along c", "isotope": "139La", "quadrupole_coupling_size_MHz": 92.3, "highest_NQR_line_MHz": 18.8}, "La2": {"Vzz_1e21_V_per_m2": 28.4, "asymmetry": 0.4, "Vzz_axis": "at 74° to its shortest bond (to O)", "isotope": "139La", "quadrupole_coupling_size_MHz": 141, "highest_NQR_line_MHz": 29.8}, "Ta": {"Vzz_1e21_V_per_m2": 10.6, "asymmetry": 0.46, "isotope": "181Ta", "quadrupole_coupling_size_MHz": 809, "highest_NQR_line_MHz": 170}, "O1": {"Vzz_1e21_V_per_m2": -2.27, "asymmetry": 0.33, "isotope": "17O", "quadrupole_coupling_size_MHz": 1.41, "highest_NQR_line_MHz": 0.413}, "O2": {"Vzz_1e21_V_per_m2": -1.52, "asymmetry": 0.6, "isotope": "17O", "quadrupole_coupling_size_MHz": 0.944, "highest_NQR_line_MHz": 0.267}, "O3": {"Vzz_1e21_V_per_m2": 1.63, "asymmetry": 0.17, "isotope": "17O", "quadrupole_coupling_size_MHz": 1.01, "highest_NQR_line_MHz": 0.3}}}, "ground_state": {"method": "r²SCAN", "program": "dft", "energy_above_hull_meV_per_atom": 25, "magnetic_order": "none"}, "notes_on_the_results": {"notes": ["The remaining notes are on the crystal's structure and ground state.", "The crystal lies 25 meV per atom above another structure of this formula, one from the Materials Project in space group Cmcm."]}, "run_times": {"this_property": ["r²SCAN single point with electric field gradients (11 atoms, 240 k-points): 11 s on 4 vCPUs (AMD EPYC)."]}}